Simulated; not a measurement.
{"property": "formation energy and charge levels of a defect in a 2D semiconductor or insulator", "host": "monolayer phosphorene (black phosphorus)", "formula": "P", "defect": "Cu on a site of P", "symbol": "Cu_P", "series": ["Atoms on a site of P, in monolayer phosphorene, with what is put in changing", "Monolayers with Cu on the site of an atom, with the host changing"], "method": "Plane-wave PAW DFT in our DFT code, on a free-standing monolayer that repeats only in its plane, with no symmetry and no vibrations. r²SCAN+rVV10 made 75 rough relaxations in a cell of 48 sites at one k-point, from different sites, remade bonds, random moves and net spins, and from the lowest neutral shapes among 120 relaxations in a learned potential. The search had no starts from the learned potential PET-MAD. In 3,051 other cases its starts gave a neutral form over 0.1 eV (4% of a typical gap) below the other first starts' in 1.0%, and such a form of another defect in 2.4%. That test covered only neutral states. r²SCAN+rVV10 relaxed the lowest few at each charge in the main cell of 144 sites at Γ, and HSE06, which has no dispersion here, relaxed the lowest few of those, and each charge's shape at the next. r²SCAN+rVV10 also tried HSE06's lowest. rev-vdW-DF2 relaxed only r²SCAN+rVV10's lowest, or failing that HSE06's. Each of these three functionals has its own lattice, which is held. Forces were brought under 0.025 eV/Å. The charges from −2 to +2 were tried. The screened hybrid is a single point on HSE06's structure. It is r²SCAN with a share of exact exchange that follows the sheet's calculated screening, from 7% at short range to 100% at long range. Spin–orbit coupling is only in the values that name it, which are single points with any moment along the normal. Each listed charge's lowest state in the main cell was tested by our DFT code's search for lower electronic states. A charged cell is corrected to a lone defect by our own form of the dielectric-slab correction (after Komsa and others, Phys. Rev. X 4, 031044), with r²SCAN+rVV10's static polarisabilities and the far atoms' potentials.", "lab_check_and_known_error": "This kind missed its lab check for levels, sites and ionisation energies, and passed it for the type of doping. The levels were measured by tunnelling in Mo and W dichalcogenides on substrates, while these sheets are free, and are themselves uncertain by 0.1 to 0.35 eV. With spin–orbit shifts added, HSE06's one-electron levels missed 21 measured depths by 0.30 eV on average (14% of the gap, against a mark of 10%), mostly by being shallower, and ordered 87% of clearly different pairs rightly. Its charge transition levels missed 12 by 0.29 eV (15%), the screened hybrid's by 0.27 (14%), and both ordered only 55% rightly. HSE06 had the measured type of doping in 24 of 26 cases, and the site, shape or spin in 10 of 14, some of them measured on thicker crystals, and two hosts' ionisation energies missed by 3% on average. Before doubtful measurements were set aside those were 25 of 29, 10 of 15 and, for three hosts, 6%. No formation energy was checked against a measurement. In r²SCAN+rVV10, and mostly in Mo and W dichalcogenides, a cell about twice as large moved formation energies and levels by 0.02 eV on average (under 1% of the mean energy or gap), though a shallow carrier's can move by 0.2. In that functional VASP repeated 49 formation energies to 0.02 eV on average (0.7% of their mean size), and 99 levels to under 0.01 eV (0.3% of the gap). In 59 cases from across this kind, a search with three times the starts found an HSE06 state that was over 0.1 eV lower (4% of a typical gap) at 10 of 195 charges, by up to 0.85 eV, though at none in a Mo or W dichalcogenide.", "definitions": "A defect counts as named while its guests stay near their sites and no other atom leaves its own by most of a bond. Other defects of the same atoms, such as swaps, weren't searched in full. Charge transition levels are thermodynamic, between the lowest shapes and spins found at each charge, and include the weakly screened energy of charging a sheet in vacuum. Of the band gaps, only the screened hybrid's and G₀W₀'s have that energy too, so a level just beyond another method's edge (a negative depth) can be inside a free sheet's gap. The screened hybrid's depths can be a few tenths of an eV too large, as its gap is mostly wider than G₀W₀'s and lacks spin–orbit coupling. A substrate or a dielectric would narrow the gap, and make donors and acceptors shallower. A carrier spreads over the cell if its mean weight on the outer half of the atoms is over 60% of that on all. A charge that is only such a carrier isn't counted, and a method that doesn't hold a charge has no value for its levels. A defect that is positive at mid-gap acts as a donor, and one that is negative as an acceptor, while a neutral one may still be a deep trap. There two charges are given where a level lies within 0.1 eV, and a neutral defect's spread carrier counts as given up. The screening length is 2π times the in-plane polarisability. One-electron levels are Kohn–Sham eigenvalues above that method's valence band, aligned by the far atoms with no charge correction. They're among the ten bands on either side of the last filled one, less those that spread over the cell. Without spin or spin–orbit coupling each holds two electrons. HSE06's solid reservoirs have r²SCAN+rVV10's cells, which are scaled to its own minimum unless they hold layers, chains or molecules. In a limit that is rich in one of the host's elements, the monolayer sets the other's, and no further compound is considered. A method in which the monolayer is unstable against its elements has no such limits. Heights count from the bent sheet, and nearest atoms are in Å from the defect's middle, with z along the normal. Moments are Hirshfeld's. A small v is a vacancy.", "notes": ["At the charge +2, r²SCAN+rVV10 didn't hold a further hole at the defect.", "At the charge +1, r²SCAN+rVV10 didn't hold a further hole at the defect.", "In HSE06 the level to the charge -2 lies well inside the conduction band, and isn't listed."], "host_values": {"lattice_constants_Å": {"HSE06": [3.284, 4.583], "r²SCAN+rVV10": [3.288, 4.587], "rev-vdW-DF2": [3.309, 4.541]}, "bonds_in_HSE06_Å": {"P–P": [2.2, 2.23]}, "band_gap_eV": {"HSE06": 1.6, "screened hybrid": 2.15, "r²SCAN+rVV10": 1.03, "rev-vdW-DF2": 0.78, "r²SCAN+rVV10 with spin–orbit coupling": 1.03, "G₀W₀ from r²SCAN, on HSE06's structure": 2.18}, "valence_band_from_the_vacuum_eV": {"HSE06": -5.46, "screened hybrid": -5.76, "r²SCAN+rVV10": -5.2, "rev-vdW-DF2": -5.16, "r²SCAN+rVV10 with spin–orbit coupling": -5.2}, "static_screening_length_in_r²SCAN+rVV10_Å": 32.4}, "formation_energy_when_neutral_eV": {"from fcc Cu and black P": {"HSE06": 1.54, "r²SCAN+rVV10": 1.44, "rev-vdW-DF2": 1.35}, "with P from the monolayer itself": {"HSE06": 1.55, "r²SCAN+rVV10": 1.53, "rev-vdW-DF2": 1.45}}, "charge_with_the_Fermi_level_at_mid_gap": {"HSE06": "0", "screened hybrid": "0", "r²SCAN+rVV10": "0", "rev-vdW-DF2": "0"}, "charges_stable_within_the_gap": {"HSE06": [0, -1], "screened hybrid": [0, -1]}, "charge_transition_levels": [{"transition": "(0/-1)", "from_the_vacuum_eV": {"HSE06": -4.41, "screened hybrid": -4.39, "r²SCAN+rVV10": -4.35, "rev-vdW-DF2": -4.41, "r²SCAN+rVV10 with spin–orbit coupling": -4.35}, "above_the_valence_band_eV": {"HSE06": 1.05, "screened hybrid": 1.36, "r²SCAN+rVV10": 0.84, "rev-vdW-DF2": 0.75, "r²SCAN+rVV10 with spin–orbit coupling": 0.84}, "below_the_conduction_band_eV": {"HSE06": 0.55, "screened hybrid": 0.79, "r²SCAN+rVV10": 0.19, "rev-vdW-DF2": 0.04, "r²SCAN+rVV10 with spin–orbit coupling": 0.19}}], "agreement_of_the_methods": "HSE06, r²SCAN+rVV10 and rev-vdW-DF2 agree on the sign of the formation energy from the elements, and span 0.19 eV, or 12% of the largest. HSE06, screened hybrid, r²SCAN+rVV10 and rev-vdW-DF2 agree on its charge at mid-gap. From the vacuum, the 4 functionals' (0/-1) levels span 0.06 eV, or 4% of HSE06's gap.", "states": [{"charge": 0, "method": "HSE06", "net_spin_μB": 0, "structure": "One Cu lies 0.72 Å inwards and 0.24 Å sideways from a site of P, with 4 P at 2.26, 2.28 (×2) and 2.30 Å. The sheet bends by 0.3 Å across the cell.", "Bader_charges_e": ["Cu +0.29"], "one_electron_levels_in_the_gap_eV": {"HSE06": ["1.33: empty, 89% on P, 11% on Cu"], "r²SCAN+rVV10 with spin–orbit coupling": ["0.88 (×2): empty"]}, "nearest_atoms": ["Cu 0.00 0.00 0.30", "P -1.82 1.29 0.76", "P 1.45 1.45 1.30", "P -0.43 -1.16 -1.58", "P 1.25 -1.78 -0.43", "P 1.44 2.23 -0.80", "P -3.47 -0.14 0.70", "P 3.17 0.11 1.19", "P -1.85 2.31 -1.20", "P 3.08 -0.69 -0.90"]}, {"charge": -1, "method": "HSE06", "net_spin_μB": 1, "structure": "One Cu lies 0.36 Å inwards and 0.24 Å sideways from a site of P, with 3 P at 2.24 Å. The sheet bends by 0.2 Å across the cell.", "largest_moments_μB": ["P 0.25", "Cu 0.23", "P 0.16", "P 0.08"], "Bader_charges_e": ["Cu +0.28"], "one_electron_levels_in_the_gap_eV": {"HSE06": ["0.07: up, filled, 89% on P, 11% on Cu", "0.37: up, filled, 90% on P, 10% on Cu", "0.21: down, filled, 87% on P, 13% on Cu", "1.30: down, empty, 79% on P, 21% on Cu"], "r²SCAN+rVV10 with spin–orbit coupling": ["0.10: filled", "0.19: filled", "0.40: filled", "0.82: empty"]}, "charge_correction_eV": 0.61, "nearest_atoms": ["Cu 0.00 0.00 0.62", "P -1.89 1.16 0.98", "P -0.23 -1.14 -1.28", "P 1.66 1.37 1.24", "P 1.56 2.10 -0.85", "P -1.80 2.10 -1.03", "P 3.20 -0.15 1.01", "P -3.50 -0.27 0.80", "P 1.49 -2.49 -1.16"]}], "lowest_neutral_shapes_of_the_search": [{"method": "r²SCAN+rVV10, roughly, in the small cell", "above_the_lowest_eV": 0.0, "net_spin_μB": 0, "structure": "One Cu lies 0.75 Å inwards and 0.28 Å sideways from a site of P, with 5 P at 2.25 (×2), 2.27 (×2) and 2.84 Å. The sheet bends by 0.3 Å across the cell."}, {"method": "r²SCAN+rVV10, roughly, in the small cell", "above_the_lowest_eV": 0.93, "net_spin_μB": 0, "structure": "One P lies 0.54 Å outwards and 1.26 Å sideways from a site of P, with 2 P at 2.19 and 2.34 Å and 1 Cu at 2.27 Å. From it, that site's other neighbours are 1 P at 3.55 Å. One Cu lies 0.69 Å inwards and 0.80 Å sideways from a site of P, with 5 P at 2.25, 2.27, 2.30, 2.39 and 2.47 Å. Those two sites are 2.21 Å apart, in one plane of atoms. The sheet bends by 0.2 Å across the cell."}], "run_times": ["r²SCAN+rVV10 single point in our DFT code (48 atoms): 12 s on 4 vCPUs (AMD EPYC).", "r²SCAN+rVV10 rough relaxations of the search, up to eight in turn, in our DFT code, 17 runs (48 atoms): 56 to 978 s each on 4 vCPUs (AMD EPYC 9755).", "relaxations with a learned potential, and not DFT (48 atoms): 12 s on one shared H100.", "r²SCAN+rVV10 single point in our DFT code, 5 runs (144 atoms): 32 to 127 s each on 16 vCPUs (AMD EPYC, Intel Xeon 6975P-C).", "r²SCAN+rVV10 relaxation in our DFT code, 7 runs (144 atoms): 127 to 461 s each on 16 vCPUs (AMD EPYC 9755).", "HSE06 single point in our DFT code (144 atoms): 13 s on one H200.", "HSE06 relaxation in our DFT code, 8 runs (144 atoms): 14 to 42 s each on one H100.", "HSE06 search for a lower electronic state in our DFT code, 3 runs (144 atoms): 34 to 39 s each on one H100.", "r²SCAN+rVV10 search for a lower electronic state in our DFT code, 3 runs (144 atoms): 248 to 331 s each on 16 vCPUs (AMD EPYC 9755, Intel Xeon 6975P-C).", "screened hybrid single point in our DFT code (144 atoms): 35 s on one H200.", "screened hybrid single point with a search for a lower electronic state in our DFT code, 3 runs (144 atoms): 46 to 107 s each on one H100.", "rev-vdW-DF2 single point in our DFT code (144 atoms): 20 s on 16 vCPUs (AMD EPYC).", "rev-vdW-DF2 relaxation with a search for a lower electronic state in our DFT code, 3 runs (144 atoms): 150 to 381 s each on 16 vCPUs (AMD EPYC 9755, Intel Xeon 6975P-C).", "r²SCAN+rVV10 spin–orbit single point in our DFT code (144 atoms): 10 s on one H100.", "r²SCAN+rVV10 spin–orbit single point with a search for a lower electronic state in our DFT code, 3 runs (144 atoms): 17 to 27 s each on one H100."]}